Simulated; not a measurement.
{"step": "CHCHCCHCHCHCCH* + O* → CHCHCCHCHCHCC* + OH*", "face": "Rh(100)", "about": "Part of a network of reactions for the thermal atomic layer deposition of Rh on itself. The slab was cut from the crystal at rev-vdW-DF2's lattice (a = 3.811 Å), and is 7.6 Å thick, with its lowest 60% of atoms held. In rev-vdW-DF2 its surface energy is 14% above that of the lowest face that was tried, (111). In rev-vdW-DF2's tests of this slab with Cl, CO and an adatom, a finer k-mesh than the energies' moved an energy of adsorption by up to 0.01 eV (0.6%), a wider cell (where the site was the same) by 0.007 eV (0.4%), and more held layers by 0.02 eV (1.1%), where the percentages are of those energies' mean size.", "method": "Plane-wave PAW DFT in our DFT code. rev-vdW-DF2 made the structures and vibrations, from starts that learned potentials proposed, and r²SCAN+rVV10, optB88-vdW and RPBE are single points on those structures. optB88-vdW is close kin to rev-vdW-DF2, so their agreement shows little, and RPBE has no dispersion, so it binds large fragments too weakly. A star marks what is adsorbed. Each fragment is alone in its cell on a clean face, where a film that grows is crowded and rough. Energies are electronic, with no zero-point energy unless they say so. The slab is Rh80, with its lowest 48 atoms held, in a cell of 1.16 nm² by 25 Å, with a dipole correction. Its k-mesh is 2×2 shifted for structures and 3×3 for energies, which are extrapolated from a Gaussian smearing of 0.2 eV. Each energy had a search for lower electronic states. rev-vdW-DF2's also tested for a magnet, and the other methods have spin only where it found one. Wavenumbers are with the slab held still, so by the reduced mass the stretch of a bond to one of its atoms is too low, by up to about half where that atom is much the lighter. Reactants and products are each at their lowest found, and apart, from runs that aren't among those timed here. Atoms count as bonded within 1.22 times the sum of their covalent radii plus 0.1 Å, and hollows of different stacking aren't told apart.", "search": "The learned potential PET-MAD began 18 scans and 40 guesses with the bonds half made, and refined the lowest, which it also tried at 24 other places. Another learned potential climbed from 32 copies of the lowest tops. DFT tried 2 of the lowest paths, and a lower one may exist. Moves between sites and conformers are taken to be faster than the step. One calculator jumped between all these structures, which is the likely cause of any warning on its trajectory's energy.", "known_errors": ["Against 15 barriers of small molecules on Ru, Rh, Ir and NiAl, derived from measurements (three are those of functionals that match molecular beams, one of them RPBE), the mean absolute error was 0.41 eV (46% of the mean size) in rev-vdW-DF2, 0.50 (55%) in r²SCAN+rVV10, 0.35 (39%) in optB88-vdW and 0.16 (18%) in RPBE. On average rev-vdW-DF2 put the 7 from the gas 0.56 eV (77%) too low, the 5 splittings on the surface 0.29 eV (31%) too low and the 3 recombinations 0.28 eV (22%) too high. In rev-vdW-DF2, 29 differences between them of over 0.2 eV (0.87 on average) were 58% off, and 86% had the right sign. So rev-vdW-DF2 missed our pass mark (0.2 eV and 25%, with differences under 50% off and 85% right in sign). RPBE met it. Trends between faces are barely tested. No measured case had a halogen, a precursor or a large ligand, or was on Mo or a silicide.", "A random 162 steps were searched again on PET-MAD alone, about three times as hard and from another seed. In rev-vdW-DF2 its top was over 0.1 eV lower (about 14% of a typical barrier) in 24, and that much higher in 11. Only 10 of the lower ones were converged saddles that lead to the products, and those were at most 0.5 eV lower.", "As a test of the program alone, VASP made r²SCAN+rVV10 single points on the same structures for 1099 steps of smaller fragments without spin. Its barriers differed from our DFT code's by a mean 0.004 eV (0.6% of their mean size), and by at most 0.03."], "outcome": "The top is a saddle that was converged on DFT's forces, with a negative curvature along its mode. DFT relaxations from its two sides gave the structures before and after it. Those could stop at 0.05 eV/Å, so either may be a shelf and no true minimum.", "top_above_the_reactants_eV": {"rev-vdW-DF2": 1.26, "r²SCAN+rVV10": 1.36, "optB88-vdW": 1.29, "RPBE": 1.28, "range": "0.10 eV, 8% of their mean size (0.10 eV without RPBE)"}, "reaction_energy_eV": {"rev-vdW-DF2": 0.18, "r²SCAN+rVV10": 0.14, "optB88-vdW": 0.21, "RPBE": 0.1, "range": "0.11 eV, 70% of their mean size (0.07 eV without RPBE)", "signs": "agree"}, "rates": {"about": "By transition-state theory, at kT/h over the highest in free energy of the top and the two sides, with no tunnelling, diffusion or count of equivalent paths. Where two fragments meet, a constant is per site, and is to be multiplied by both coverages. The adsorbate's atoms vibrate harmonically on a rigid slab, with imaginary modes and those under 50 cm⁻¹ raised to that, which understates the entropy of what is loosely bound.", "°C": [200, 300, 400], "forward": {"rev-vdW-DF2_zero_point_change_to_the_top_eV": -0.13, "rev-vdW-DF2_prefactor_over_the_top_at_300_°C_per_s": "5.5e+12", "log10_rate_constant_per_s": {"rev-vdW-DF2": [0.7, 2.8, 4.3], "r²SCAN+rVV10": [-0.4, 1.9, 3.6], "optB88-vdW": [0.3, 2.5, 4.1], "RPBE": [0.4, 2.6, 4.1], "range": [1.1, 0.9, 0.7], "range_without_RPBE": [1.1, 0.9, 0.7]}}, "backward": {"rev-vdW-DF2_zero_point_change_to_the_top_eV": -0.16, "rev-vdW-DF2_prefactor_over_the_top_at_300_°C_per_s": "4.5e+12", "log10_rate_constant_per_s": {"rev-vdW-DF2": [2.9, 4.6, 5.8], "r²SCAN+rVV10": [1.3, 3.3, 4.7], "optB88-vdW": [2.7, 4.5, 5.7], "RPBE": [1.7, 3.6, 5.0], "range": [1.6, 1.3, 1.1], "range_without_RPBE": [1.6, 1.3, 1.1]}}}, "in_rev-vdW-DF2": {"apart": {"CHCHCCHCHCHCCH*": "C to 2 Rh (×4); C to 1 Rh (×4)", "O*": "O to 4 Rh", "CHCHCCHCHCHCC*": "C to 4 Rh; C to 2 Rh (×3); C to 1 Rh (×4)", "OH*": "O to 2 Rh"}, "along_the_path": {"before": {"eV_against_the_top_on_the_structures_mesh": -1.16, "parting_C1–H2_Å": 1.1, "forming_H2–O15_Å": 2.93, "bonded": "C to 2 Rh (×4); C to 1 Rh (×4); O to 2 Rh"}, "top": {"eV_against_the_top_on_the_structures_mesh": 0.0, "parting_C1–H2_Å": 1.37, "forming_H2–O15_Å": 1.36, "bonded": "C to 2 Rh (×4); C to 1 Rh (×4); O to 2 Rh"}, "after": {"eV_against_the_top_on_the_structures_mesh": -1.13, "parting_C1–H2_Å": 2.84, "forming_H2–O15_Å": 0.98, "bonded": "C to 4 Rh; C to 2 Rh (×3); C to 1 Rh (×4); O to 2 Rh"}}, "at_the_top": {"bonds_to_the_slab_Å": {"C1–Rh(s)": [2.0, 2.0], "C3–Rh(s)": [2.07, 2.17], "C4–Rh(s)": [2.12], "C6–Rh(s)": [2.37], "C8–Rh(s)": [2.34], "C10–Rh(s)": [2.04, 2.04], "C11–Rh(s)": [2.4], "C13–Rh(s)": [2.01, 2.1], "O15–Rh(s)": [1.99, 2.0]}, "own_bonds_Å": {"C1–H2": 1.37, "C1–C3": 1.42, "C3–C4": 1.44, "C4–C6": 1.46, "C6–C8": 1.44, "C8–C10": 1.44, "C10–C11": 1.45, "C11–C13": 1.42}, "bader_charge_e": -1.4, "bader_charges_e": {"C1": -0.4, "C3": -0.18, "C4": -0.06, "C6": -0.07, "C8": -0.08, "C10": -0.18, "C11": -0.06, "C13": -0.22, "O15": -0.85}, "work_function_eV": {"clean": 5.37, "with_it": 4.74}, "d_band_centre_of_the_bonded_atoms_when_clean_eV": -1.69, "largest_move_of_a_slab_atom_Å": 0.26, "wavenumbers_cm-1": "1690i 105 170 243 253 309 317 349 361 383 408 416 438 467 474 480 504 559 579 607 718 729 787 821 854 874 909 966 983 1019 1105 1150 1178 1187 1204 1270 1342 1352 1375 1397 2974 2996 3014 3023 3058", "structure_Å": "C1 0.00 0.00 1.35; H2 1.32 0.00 1.70; C3 -1.41 -0.06 1.51; C4 -2.29 -1.03 2.11; H5 -1.85 -1.84 2.70; C6 -3.74 -0.89 2.14; H7 -4.27 -1.67 2.71; C8 -4.39 0.39 2.06; H9 -5.32 0.49 2.63; C10 -3.72 1.58 1.61; C11 -4.14 2.89 2.03; H12 -4.87 2.95 2.86; C13 -3.48 4.08 1.61; H14 -3.49 4.95 2.28; O15 2.66 0.01 1.49; Rh(s) 0.41 1.44 0.04; Rh(s) 0.44 -1.42 0.01; Rh(s) -2.21 1.37 0.26; Rh(s) -2.21 -1.42 0.03; Rh(s) -4.87 -1.34 0.11; Rh(s) -4.99 1.36 0.02; Rh(s) -4.94 4.08 0.11; Rh(s) -2.19 4.05 0.07; Rh(s) 3.12 1.38 0.10; Rh(s) 3.14 -1.36 0.12"}}, "run_times": ["a search for a fragment's poses with the learned potential PET-MAD (94 atoms): 748 s on 16 vCPUs (AMD EPYC).", "a search for a step's saddles with the learned potential PET-MAD (95 atoms): 1,817 s on 16 vCPUs (AMD EPYC).", "rev-vdW-DF2 search for a saddle and its ends in our DFT code, with the learned potential PET-MAD choosing the steps (95 atoms): 2,456 s on 16 vCPUs (Intel Xeon).", "rev-vdW-DF2 relaxation of a slab in our DFT code (80 atoms): 67 s on 16 vCPUs (Intel Xeon).", "rev-vdW-DF2 single point on a slab in our DFT code, with a search for lower electronic states, 3 runs (80 to 95 atoms): 36 to 1,456 s each on 16 vCPUs (AMD EPYC, Intel Xeon).", "r²SCAN+rVV10 single point on a slab in our DFT code, with a search for lower electronic states, 2 runs (80 to 95 atoms): 157 to 213 s each on 16 vCPUs (AMD EPYC).", "optB88-vdW single point on a slab in our DFT code, with a search for lower electronic states, 2 runs (80 to 95 atoms): 84 to 129 s each on 16 vCPUs (AMD EPYC, Intel Xeon).", "RPBE single point on a slab in our DFT code, with a search for lower electronic states, 2 runs (80 to 95 atoms): 153 to 226 s each on 16 vCPUs (Intel Xeon).", "searches for saddles and their ends with a learned potential, and not DFT (95 atoms): 12 s on one shared H100.", "rev-vdW-DF2 force constants of an adsorbate by finite differences in our DFT code, 3 runs (95 atoms): 1,005 to 1,458 s each on 16 vCPUs (AMD EPYC, Intel Xeon)."]}